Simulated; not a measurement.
{"formula": "MnNiSb", "space_group": "F-43m", "property": "surface energy and work function", "of": {"face": "(1 0 0)", "termination": "half a plane of Ni, with MnSb at 1.47 Å beneath it as cut"}, "method": {"name": "r²SCAN on a slab", "program": "dft", "known_error": "In our r²SCAN tests on four faces of Fe and Ni, work functions were 0.25 to 1.0 eV too low, and Fe's mean surface energy matched measurement; other magnets' are untested."}, "notes": ["The slab was started in the crystal's magnetic order, and no other was tried at the face.", "The surface stress is rough: in our test on one face of a metal, it went from 0.8 to 1.9 N/m with the mesh and the thickness.", "The moments are sizes, for each element's outermost atoms, however deep those lie. Each is within a sphere whose radius is about 0.4 of its atom's shortest bond, so a change in that bond at the face changes the value by that alone.", "The cut leaves half of one plane on each side, and a face that ends in a whole plane can have very different values.", "The cut breaks 11.5 Mn–Ni (2.55 Å), 11.5 Mn–Sb (2.94 Å) and 11.5 Ni–Sb (2.55 Å) bonds per nm², for the two new faces together.", "The slab is bare and stoichiometric. A learned potential (PET-OMat) chose its cut and starting positions, from which r²SCAN relaxed it. A reconstruction may have been missed, and no other thickness was tried.", "The values leave out spin–orbit coupling.", "The remaining notes are on the crystal's structure and ground state.", "r²SCAN can give a metal moments that are too large, or that the real one lacks, and can choose the wrong order.", "r²SCAN's large moments on Mn made several metals' volumes over 5% too large in our tests."], "caution": "The crystal's structure or ground state is in some doubt; see the notes after the results.", "structure": {"cell": {"a": 5.89}, "sites": [["Mn", "4a", 0, 0, 0], ["Ni", "4c", 0.25, 0.25, 0.25], ["Sb", "4b", 0.5, 0.5, 0.5]], "relaxed_in": "r²SCAN", "starting_structure": "a measured one from the Crystallography Open Database", "slab": {"atoms": 24, "thickness_A": 11.8, "surface_cell": {"a": 5.89, "b": 5.89, "gamma": 90.0}}}, "values": {"surface_energy_J_per_m2": 1.44, "work_function_eV": 4.08, "tensile_surface_stress_averaged_over_directions_N_per_m": 0.5, "outer_atoms_move_out_from_slab_middle_A": {"Ni": -0.27}, "moment_within_spheres_of_topmost_atoms_μB": {"Mn": 3.94}, "their_moment_within_spheres_in_the_crystal_μB": {"Mn": 3.88}}, "ground_state": {"method": "r²SCAN", "program": "dft", "energy_above_hull_meV_per_atom": 0, "magnetic_order": "ferromagnetic"}, "notes_on_the_results": {"notes": ["Another cut of this face gives 1.47 J/m², as the mean of its two sides.", "Another cut of this face gives 1.45 J/m², as the mean of its two sides.", "The remaining notes are on the crystal's structure and ground state.", "Learned potentials relaxed some other structures of this formula and put them higher, and DFT didn't calculate them, so one may still be lower."]}, "run_times": {"this_property": ["The learned potential PET-OMat, first guess at the structure, which DFT may not use (3 atoms): 9 s on 4 vCPUs (AMD EPYC).", "The learned potential PET-OMat, screening and relaxations of candidate slabs, 3 runs (at most 96 atoms): from 16 s (1 face) to 69 s (7 faces) on 16 vCPUs (AMD EPYC), summing to 1.8 min.", "r²SCAN relaxation in a fixed cell, 2 runs (spin-polarised, cell with vacuum): 21 s (12 atoms, 81 k-points, 4 steps) and 97 s (15 atoms, 63 k-points, 5 steps) on 16 vCPUs.", "r²SCAN relaxation in a fixed cell (12 atoms, 81 k-points, spin-polarised, cell with vacuum, 4 steps): 90 s on 4 vCPUs (Intel Xeon Platinum 8488C).", "r²SCAN single point, 2 runs (spin-polarised, cell with vacuum): 41 s (12 atoms, 169 k-points) and 89 s (15 atoms, 130 k-points) on 16 vCPUs (Intel Xeon).", "r²SCAN single point, 4 runs (spin-polarised): from 52 s (3 atoms, 3,887 k-points) to 2.7 min (3 atoms, 4,160 k-points) on 4 vCPUs, summing to 6.2 min.", "r²SCAN relaxation in a fixed cell, 2 runs (24 atoms, spin-polarised, cell with vacuum, 5 steps): 66 s (49 k-points) and 1.8 min (45 k-points) on 16 vCPUs (Intel Xeon).", "r²SCAN single point, 4 runs (spin-polarised): from 75 s (24 atoms, 100 k-points, cell with vacuum) to 2.1 min (24 atoms, 91 k-points, cell with vacuum) on 16 vCPUs (Intel Xeon), summing to 6.7 min.", "Together these used 4.6 vCPU-hours.", "These runs were for 5 cuts of its faces together."]}}